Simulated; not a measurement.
{"formula": "LaYBiTe", "space_group": "R3m", "property": "optical response and colour of a metal", "method": {"name": "r²SCAN+rVV10", "program": "dft", "known_error": "In our tests on 21 metals, its reflectance near 633 nm missed the measured one by 4 percentage points in the median, but by 19 to 28 in copper, TiN and AuAl₂, and in an earlier test by 38 in VN."}, "notes": ["The spectrum is that of independent particles, without local fields or spin–orbit coupling. The free electrons' damping isn't calculated, but taken as 0.1 eV. The transitions between bands are smeared by 0.1 eV, and their lifetimes, which would smooth peaks and dips, are left out.", "A reflectance is a flat surface's at normal incidence, and the colour is that of its mirror reflection in daylight. They and ε are means over polarisations. The film is free-standing and has that mean ε, and the sunlight is AM1.5G. The sphere is far smaller than the wavelength, and a value for a range is a mean over photon energy.", "r²SCAN+rVV10 misplaces the f levels of La, so the transitions from or to them are unreliable.", "The lowest plasmon is taken as the first energy at which ε₁ rises through zero with an ε₂ under 2, or under 5 if that zero is sharp. The strongest peak of energy loss can lie far higher."], "values": {"unscreened_plasma_energy_of_free_electrons_eV": 4.0, "least_unscreened_plasma_energy_over_polarisations_eV": 3.88, "polarisation_of_plasmon_and_onset": "none, as they are those of the mean ε", "lowest_plasmon_eV": 1.2, "interband_onset_eV": null, "width_of_clear_window_above_plasmon_eV": 0.1, "reflectance_percent": {"450 nm": 36, "550 nm": 33, "633 nm": 29, "650 nm": 28}, "permittivity_at_633_nm": {"ε1": 8.2, "ε2": 5.5}, "interband_ε2": {"0.5 eV": 2.9, "0.75 eV": 1.0, "1 eV": 0.61, "1.25 eV": 0.87, "1.5 eV": 3.0, "2 eV": 5.5, "3 eV": 9.1, "5 eV": 9.0}, "colour_CIELAB": {"L*": 64, "a*": -3, "b*": -4, "C*": 5}, "sunlight_absorbed_by_an_opaque_piece_percent": 61, "daylight_through_a_10_nm_film_percent": 47, "width_of_hyperbolic_range_eV": 0.0, "absorption_of_a_small_sphere_in_water_um2_per_um3": {"400 to 700 nm": 11, "700 to 1350 nm": 14}, "mean_interband_ε2_from_800_to_2500_nm": 1.3}, "structure": {"cell": {"a": 4.515, "c": 22.08}, "sites": [["La", "3a", 0, 0, 0], ["Y", "3a", 0, 0, 0.5017], ["Bi", "3a", 0, 0, 0.2461], ["Te", "3a", 0, 0, 0.756]], "relaxed_in": "r²SCAN+rVV10", "starting_structure": "a calculated one from the Alexandria database"}, "ground_state": {"method": "r²SCAN+rVV10", "program": "dft", "energy_above_hull_meV_per_atom": 16, "magnetic_order": "none"}, "notes_on_the_results": {"notes": ["The free electrons' plasma energy is 4.00 eV (3.9 across c and 4.2 along c). With the transitions between bands, the lowest plasmon lies at 1.20 eV, where the mean ε₁ rises through zero and ε₂, with the free electrons' part, is 1.7. By axis, the lowest plasmons are: 1.19 eV across c and 1.23 eV along c.", "Up to 8 eV, the mean ε₂ of the transitions between bands has a local peak of 11 at 4.0 eV. It is already over 1 at 0.3 eV, the lowest energy that is looked at, so no onset is given. But it falls under 1 higher up. Counting only energies below 5 eV, it stays there longest from 0.76 eV, and that stretch ends at 1.30 eV. It stays under 1 from the plasmon up to 1.30 eV, which is a clear window of 0.10 eV, less than the transitions are smeared by.", "At 633 nm, depending on the polarisation, it reflects 29% across c and 27% along c, a contrast of 2 points.", "Between 0.5 and 5 eV, a small sphere of it in water absorbs with its most prominent peak at 1.08 eV, where its cross-section for each volume is 59 μm² per μm³ and ε is −3.2 + 1.8i for the polarisation that absorbs most. The sphere's plasmon needs ε₁ near −3.5 and a small ε₂.", "From 5.29 eV to 5.50 eV, ε₁ is negative for one polarisation and positive for another, and that is the widest of several such stretches. But to count as hyperbolic it has to be larger in size than ε₂ in both, and no such range is 0.05 eV wide. Within that stretch it comes nearest at 5.45 eV, where ε is 0.27 + 8.0i across c and −0.24 + 8.1i along c."]}, "run_times": {"this_property": ["r²SCAN+rVV10 single point with independent-particle optics (4 atoms, 500 k-points, 80 bands, k·p interpolation between the k-points): 58 s on 4 vCPUs (AMD EPYC)."]}}